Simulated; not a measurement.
{"formula": "Fr3Co2Cl8", "space_group": "R-3m", "property": "electric field gradients and quadrupole couplings", "method": {"name": "r²SCAN+U+rVV10 (U = 2.3 eV on Co)", "program": "dft", "known_error": "In our tests on 74 crystals, none a known magnet or with a U, 83 quadrupole couplings lay typically 10% from the measured ones, but small ones can be far off, and in four salts with nearly degenerate d orbitals Fe's Mössbauer splittings were mostly 1.6 to 3 times too large."}, "notes": ["The gradients are for atoms at rest. Vzz is the tensor's principal value of largest size. A coupling is the size of eQVzz/h, for the isotope's tabulated quadrupole moment Q (Stone, IAEA, INDC(NDS)-0833, 2021). A site's number counts its element's sites in the structure's order.", "We haven't compared a gradient at Fr1 and Fr2 with measurement, so the known error doesn't cover it.", "The gradients are those of the magnetic state, whose order, uneven filling of the orbitals or slight distortion can give a site a gradient or an asymmetry that the structure's symmetry forbids. Where it makes a site's atoms differ, the largest is given. An NQR line leaves out the hyperfine field of that order, which would split it.", "The values leave out spin–orbit coupling.", "The remaining notes are on the crystal's structure and ground state.", "Nearly all the compounds of Fr from which the hull is built are copies of like elements' compounds, so a missing competing phase is likelier than usual.", "r²SCAN+U+rVV10 can choose the wrong magnetic order, or give one to a crystal that really has none."], "caution": "Some of these results are doubtful; see the notes after them.", "values": {"sites": {"Fr1": {"Vzz_1e21_V_per_m2": -16.2, "asymmetry": 0.16}, "Fr2": {"Vzz_1e21_V_per_m2": -2.07, "asymmetry": 0.96}, "Co": {"Vzz_1e21_V_per_m2": 7.86, "asymmetry": 0.1, "isotope": "59Co", "quadrupole_coupling_size_MHz": 79.9, "highest_NQR_line_MHz": 17.1}, "Cl1": {"Vzz_1e21_V_per_m2": 8.57, "asymmetry": 0.51, "Vzz_axis": "along c (towards a neighbouring Co)", "isotope": "35Cl", "quadrupole_coupling_size_MHz": 16.9, "highest_NQR_line_MHz": 8.82}, "Cl2": {"Vzz_1e21_V_per_m2": 8.23, "asymmetry": 0.52, "Vzz_axis": "towards a neighbouring Co", "isotope": "35Cl", "quadrupole_coupling_size_MHz": 16.3, "highest_NQR_line_MHz": 8.49}}}, "structure": {"cell": {"a": 7.211, "c": 28.329}, "sites": [["Fr", "3a", 0, 0, 0], ["Fr", "6c", 0, 0, 0.2082], ["Co", "6c", 0, 0, 0.4096], ["Cl", "6c", 0, 0, 0.3314], ["Cl", "18h", 0.1667, 0.8333, 0.5629]], "relaxed_in": "r²SCAN+U+rVV10 (U = 2.3 eV on Co)", "starting_structure": "a guess, made by putting other elements into another crystal's structure, with its cell estimated from like compounds, by learned potentials and a fit to DFT's volumes"}, "ground_state": {"method": "r²SCAN+U+rVV10", "program": "dft", "energy_above_hull_meV_per_atom": 45, "magnetic_order": "antiferromagnetic", "kind_of_order_is_decided_in_this_method": false}, "notes_on_the_results": {"notes": ["By Löwdin's projections, Cl1's p orbital along the axis of Vzz holds 1.78 electrons, and the two across it 1.92 each on average; Cl2's p orbital along the axis of Vzz holds 1.79 electrons, and the two across it 1.92 each on average. These counts move charge from anions to cations, so they compare only between sites with like neighbours, and to about 0.03 electron. In our tests an imbalance of under 0.2 electron followed the gradient poorly.", "At Fr1, Fr2 and Co, a coarser mesh of k-points may change the gradient by up to a quarter, or by 0.04 × 10²¹ V/m² where it is small.", "Where the asymmetry is near 1, Vzz's sign and axis say little.", "The remaining notes are on the crystal's structure and ground state.", "The magnetic order is undecided, since the lowest states are too close to rank with confidence.", "In its magnetic order, a distortion strains the crystal by up to 0.6% and shifts atoms by up to 0.03 Å, which is averaged out in the structure that is given.", "The electrons with a U may settle in several states, and this is the lowest that a search found in this cell.", "The crystal comes out as a metal with its U, which suits insulators: a U favours moments, and an order of charges or orbitals that would open a gap can be missed."]}, "run_times": {"this_property": ["r²SCAN+U+rVV10 single point with electric field gradients, 2 runs (26 atoms, spin-polarised): 2.4 min (72 k-points) and 5.7 min (120 k-points) on 16 vCPUs (Intel Xeon).", "r²SCAN+U+rVV10 single point (26 atoms, 120 k-points, spin-polarised): 5.6 min on 16 vCPUs (Intel Xeon).", "Together these used 3.6 vCPU-hours."]}}